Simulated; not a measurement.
{"property": "core-level binding energies and their shifts (XPS)", "surface": "Si(100)-(2×1), with one H on each dimer atom", "species": "What this step leaves on the surface.", "step": "Ligand exchange on a hydrogen-ended face, on Si(100)-(2×1), with one H on each dimer atom: HfBr₄ binds at Si–H and loses Br as HBr", "equation": "Si–H* + HfBr₄ → Si–HfBr₃* + HBr", "notation": "A star marks what is bound to the surface.", "molecules": ["HfBr₄, hafnium tetrabromide", "HBr, hydrogen bromide"], "structure_from": "r²SCAN+rVV10 in our DFT code relaxed it, after a search with a learned potential. In that functional the step's energy is +1.41 eV, where a negative one is downhill. That doesn't show that the step occurs, and the product may have lower forms.", "series": ["Core levels after a step on several surfaces: HfBr₄ binds at X–H and loses Br as HBr, changing the surface", "Core levels after a step on Si(100)-(2×1), with one H on each dimer atom: MBr₄ binds at Si–H and loses Br as HBr, changing the central atom M", "Core levels after a step on Si(100)-(2×1), with one H on each dimer atom: HfL₄ binds at Si–H and loses L as HL, changing the ligand L"], "slab": "The slab was cut from the bulk crystal, with 7 atomic layers and an H-capped back. The lowest 2 layers and their H are held. Here its cell has 56 Si, 23 H, Hf and 3 Br in all, on 1.18 nm², which makes 0.85 of the added species per nm². This is the flat monohydride, whereas a wafer that was last cleaned in HF is rougher and richer in H.", "definition": "A binding energy is the energy that takes one electron out of that atom's core shell, with the other electrons relaxed and the nuclei held, as in the main line of an X-ray photoelectron spectrum (XPS). It counts from the clean face's vacuum level, with the substrate's own lines held where they are on the clean face, as spectra are aligned in practice. A measured spectrum counts from the sample's Fermi level, and so lies several eV lower, so it's the distances between the lines here, the substrate's included, that compare with one. A shift is this line less the other, so that a positive one is a higher binding energy. Its initial-state part is the change in the depth of the shell's Kohn–Sham level without a hole, and its final-state part is the rest, which is negative where the hole is better screened. Satellites, multiplets and vibrations are left out.", "method": "Plane-wave PAW DFT in VASP 6.6.1, in r²SCAN, HSE06 and PBEsol, all on that one structure, with a cutoff of 450 eV, real-space projectors, Gaussian smearing of 0.05 eV, a shifted 2×2 mesh, and the Coulomb kernel cut off across the vacuum. The PAW files are Si_GW, H, Hf_sv_GW and Br_GW. Each energy is the difference of two self-consistent total energies, with and without the hole (ΔSCF). The hole is spherical and has no spin, and the rest of the core is frozen. The runs have no spin. The electron leaves the slab. Our own classical correction turns the thin slab, with a hole in every cell, into a thick solid with one hole. It treats the hole as a charge in a layered dielectric (after Komsa and Pasquarello, Phys. Rev. Lett. 110, 095505, 2013), whose permittivity is the slab's own answer to a field in r²SCAN. With a hole the bands' fillings are held, with few or no empty bands, so VASP's warnings of too few bands and of their order are expected. The energy is minimised until a step gains under 3 meV, or for at most 16 steps (twice, if those still gain over 30), in PBEsol from the ground state's orbitals, and then in each other functional from the last one's. That aims at the state which grows out of the ground state, though where the hole pulls an empty level down, electrons can drift into it. HSE06 took one point of that mesh, plus r²SCAN's change from there to the whole mesh. Charges are Bader's, from critic2, and count the hole's own. They're only a rough guide to a shift, since a hole makes its atom's basin swell, and the border between two atoms of one element moves easily. So a species' gain of Bader electrons overstates what the hole draws from the slab, most of all where its atom is bonded to the surface. A bond here is a distance within about 0.4 Å of the sum of two covalent radii.", "scale": "The calculation gives only differences, so each functional is made to match one measured line of each element, which no shift depends on: Hf 4f7/2 at 14.2 eV from the Fermi level in hafnium (as given by the X-Ray Data Booklet), with HSE06 made to match r²SCAN on HfCl4 gas instead; Br 3d5/2 at 77.36 eV in HBr gas (as given by Beach, 1985); Si 2p3/2 at 107.1 eV in SiH4 gas (our estimate from the 107.3 eV that Ozaki et al., 2016 give for Si 2p, which we take for the doublet's centre). ", "known_errors": "Our lab check was on bare and ended faces of Si, Ge, diamond and SiC, small organic molecules on Si and Ge, and bare III–V faces. r²SCAN missed 31 measured shifts between two lines of one element in one sample by 0.12 eV on average, or 25% of their mean size (HSE06 by 0.12 eV and PBEsol by 0.14 eV), and by 0.6 at most, and had the right sign in 24 of the 25 of 0.2 eV or more. It missed 6 distances between lines of unlike elements by 0.17 eV on average, or 0.06% (HSE06 by 0.16 eV and PBEsol by 0.24 eV), and by 0.3 at most. In a change of those from one species or surface to another it missed by 0.23 eV, or 25% of the changes' mean size. That met our own marks. It had no case like this one, with such a species on this sort of substrate, so these values' errors may be larger. A transition metal's own line in a compound is less sure: r²SCAN missed 6 measured shifts of Ti, Cr, Fe and Co between gases by 0.45 eV on average, or 18% (HSE06 by 0.30 eV). The scale of Hf is set in a metallic crystal, and carries over to other materials less well. On such scales r²SCAN's binding energies of gases were off from measurements by -0.1 to +0.1 eV for Sn, -1.2 to -0.3 eV for Ti, -1.1 to -0.3 eV for Cr, +0.3 to +0.4 eV for Fe and +0.2 to +0.9 eV for Co (at most 0.3%), and no other element was tested. A distance between such a line and another element's has that error too, and shifts between like compounds should be surer. On the molecules by which we chose the PAW files, r²SCAN's shifts differed on average from those of all-electron PySCF, whose whole core relaxes, by 0.04 eV for Hf (2%; 3 molecules; 0.25 eV in the final-state part alone), 0.08 eV for Br (3%; 4 molecules; 0.01 eV in the final-state part alone) and 0.18 eV for Si (7%; 6 molecules; 0.11 eV in the final-state part alone). In tests on a few insulators and semiconductors, a line moved by 0.03 eV on average and 0.16 at most with the holes twice as far apart, at the same coverage (21 holes, in PBEsol); by 0.03 eV on average and 0.10 at most with a thicker slab (9 holes, in PBEsol); by 0.01 eV on average and 0.08 at most with a finer k-mesh (15 holes, in PBEsol); by 0.03 eV on average and 0.13 at most with a cutoff of 600 eV and exact projectors (9 holes, in r²SCAN). No shift of a surface species from a free molecule was checked against measurements, and such a one also has the error of the face's vacuum level. The lines are for this coverage, and include the field of the species in the other cells. In three PBEsol tests outside metals, a quarter of the coverage moved a line by 0.14 to 0.37 eV, or 14 to 27% of the species' change to the vacuum level. A line also depends on its structure: bonds 0.02 Å shorter moved one molecule's Hf 4f by 0.22 eV.", "substrate": {"about": "Its own lines are of a hole on one atom near the clean slab's middle, which is only 4 Å under its outermost atoms, moved by their initial-state shifts to the mean of that element's atoms there.", "binding_energy_eV": {"Si 2p3/2": {"r²SCAN": 103.85, "HSE06": 103.91, "PBEsol": 103.99}}, "standard_deviation_of_those_atoms'_levels_in_r²SCAN_eV": {"Si": 0.17}, "electronic_permittivity_in_the_slab's_middle_in_r²SCAN": 11.5, "change_of_the_vacuum_level_from_the_clean_face's_in_r²SCAN_eV": 0.07}, "lines": [{"line": "Hf 4f7/2", "atom": "Hf1", "which_is": "Hf in Br3Hf, bonded to 3 Br, and to Si of the surface", "atoms_like_it_with_itself": 1, "bond_lengths_ang": {"Br": [2.44, 2.45, 2.45], "surface Si": [2.65]}, "height_over_the_clean_face's_outermost_heavy_atom_ang": 2.7, "doubt": "Its energy was slow to settle, probably as electrons drifted into a level that the hole pulls down. So every functional's value may include some or all of that transfer, and a measured line may be split, or lie higher. ", "binding_energy_eV": {"r²SCAN": 21.55, "HSE06": 21.58, "PBEsol": 21.22}, "shifts": [{"from": "free HfBr4's Hf bonded to 4 Br", "eV": {"r²SCAN": -2.33, "HSE06": -2.3, "PBEsol": -2.28}, "initial-state_part_in_r²SCAN_eV": -0.41, "final-state_part_in_r²SCAN_eV": -1.92}], "in_r²SCAN": {"bader_charge_without_and_with_the_hole_e": [1.97, 1.65], "species'_gain_of_bader_electrons_with_the_hole": 0.7, "correction_for_the_hole's_images_already_included_eV": 2.81}}, {"line": "Br 3d5/2", "atom": "Br2", "which_is": "Br in Br3Hf, bonded to Hf", "atoms_like_it_with_itself": 3, "bond_lengths_ang": {"Hf": [2.44]}, "height_over_the_clean_face's_outermost_heavy_atom_ang": 3.1, "binding_energy_eV": {"r²SCAN": 74.66, "HSE06": 74.69, "PBEsol": 74.63}, "shifts": [{"from": "free HfBr4's Br bonded to Hf", "eV": {"r²SCAN": -1.52, "HSE06": -1.51, "PBEsol": -1.55}, "initial-state_part_in_r²SCAN_eV": -0.09, "final-state_part_in_r²SCAN_eV": -1.43}], "in_r²SCAN": {"bader_charge_without_and_with_the_hole_e": [-0.55, 0.12], "species'_gain_of_bader_electrons_with_the_hole": 0.28, "range_of_the_like_atoms'_initial-state_shifts_from_this_one_eV": [-0.07, 0.01], "correction_for_the_hole's_images_already_included_eV": 2.99}}, {"line": "Si 2p3/2", "atom": "Si3", "which_is": "surface Si bonded to 3 Si, and to Hf of the species", "atoms_like_it_with_itself": 1, "bond_lengths_ang": {"Si": [2.37, 2.37, 2.43], "species Hf": [2.65]}, "height_over_the_clean_face's_outermost_heavy_atom_ang": 0.0, "binding_energy_eV": {"r²SCAN": 103.63, "HSE06": 103.73, "PBEsol": 103.8}, "shifts": [{"from": "the substrate's own line", "eV": {"r²SCAN": -0.22, "HSE06": -0.18, "PBEsol": -0.19}, "initial-state_part_in_r²SCAN_eV": -0.27, "final-state_part_in_r²SCAN_eV": 0.05}], "in_r²SCAN": {"bader_charge_without_and_with_the_hole_e": [-0.34, -1.4], "correction_for_the_hole's_images_already_included_eV": 2.56}}], "agreement_of_the_functionals": {"shifts_whose_sign_they_agree_on": 3, "shifts_whose_sign_they_disagree_on": 0, "their_mean_span": "0.04 eV, or 3% of the shifts' mean size"}, "clean_face's_top_atoms'_binding_energies_in_r²SCAN_eV": ["Si bonded to H and 3 Si, 0.0 Å deep: 104.12", "Si bonded to 4 Si, 1.2 Å deep: 103.87"], "structure": {"about": "In Å, with z along the outward normal. The atoms with lines are numbered, and the rest of the species and the slab's nearest atoms follow.", "cell_ang": [[10.872, 0.0, 0.0], [0.0, 10.872, 0.0], [0.0, 0.0, 23.0]], "atoms": ["Hf1 0.00 0.00 0.00", "Br2 -1.12 2.13 0.42", "Si3 -0.01 -0.38 -2.62", "Br -1.18 -1.92 0.95", "Br 2.35 0.10 0.71", "Si -1.80 -1.32 -3.87", "Si 0.93 1.39 -3.88", "Si 1.69 -2.10 -2.69", "H -3.42 2.98 -1.27", "H -3.17 -2.75 -1.28", "H 4.84 0.26 -1.28", "H 2.07 -2.52 -1.30", "H 2.33 2.74 -1.28", "Si 2.21 0.12 -5.38", "Si -0.53 -2.60 -5.37"]}, "run_times": ["the ground state of a slab in VASP, in PBEsol and then r²SCAN, with its answer to a field (83 atoms): 546 s on 16 vCPUs (AMD EPYC).", "the ground state of a slab in VASP, in PBEsol and then r²SCAN and then HSE06 (83 atoms): 523 s on 16 vCPUs (AMD EPYC).", "a core hole of a slab in VASP, in PBEsol and then r²SCAN, 3 runs (83 atoms): 226 to 377 s each on 16 vCPUs (AMD EPYC, Intel Xeon).", "a core hole of a slab in VASP, in PBEsol and then r²SCAN and then HSE06, 3 runs (83 atoms): 440 to 628 s each on 16 vCPUs (AMD EPYC, Intel Xeon)."]}